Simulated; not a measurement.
{"formula": "Sr4ZrN4", "space_group": "P-1", "property": "orbital make-up of the electronic states", "method": {"name": "r²SCAN, with Löwdin's projections of the states", "program": "our DFT code", "known_error": "In our tests on 61 crystals, our DFT code and VASP agreed within 0.05 eV on a centre and 1 point on a share nine times in ten, but another choice of orbitals often changes a share by 10 to 60% of itself, and typically moves a centre by 0.1 eV, or by 0.3 for an early metal's d and 0.7 for a metal's p."}, "notes": ["Our DFT code projects the states on free atoms' orbitals, made orthogonal by Löwdin's method, and our own script averages over energy, so counts and shares are approximate.", "A shell's centre is the mean energy of the middle 80% of its filled states, over all its element's atoms, and its marks are the means around their 10% and 90% points. Its count includes its share of the bonds, so a formally empty shell has one too.", "What a shell has below the lowest energy that is counted, as in the 2s bands of N, O and F, is left out, so its count can be short.", "Energies are from the valence-band top, and states are counted down to −12 eV. A shell may have gaps between its marks, so its centre is a mean and needn't be a level. Weight in a distant band can pull a mark far out, and the centre too.", "The shares of the highest filled and the lowest empty state are means over any states that are degenerate with them. Those within 0.3 eV can differ, since a flatter band nearby can outweigh that state.", "The empty d shell of Sr is projected on for the shares, and not for the counts.", "The d shell of Sr is wide enough to take in part of the neighbours' states, so its weight in the filled states can be too high.", "The remaining notes are on the crystal's structure and ground state.", "The gap in r²SCAN is typically 20 to 30% too narrow, by our tests."], "caution": "Some of these results are doubtful; see the notes after them.", "values": {"filled_shells": {"Zr 4d": {"electrons_per_atom": 2.7, "centre_eV": -2.13, "lower_mark_eV": -9.0, "upper_mark_eV": -1.1}, "N 2p": {"electrons_per_atom": 4.6, "centre_eV": -1.11, "lower_mark_eV": -2.1, "upper_mark_eV": -0.3}}, "shares_within_0.3_eV_of_the_valence_band_top_percent": {"N 2p": 84, "Sr 4d": 10, "Zr 4d": 1, "the rest": 5}, "shares_within_0.3_eV_of_the_conduction_band_bottom_percent": {"Sr 4d": 26, "N 2p": 6, "Zr 4d": 2, "the rest": 66}, "shares_of_the_highest_filled_state_percent": {"N 2p": 88, "Sr 4d": 7, "the rest": 4}, "shares_of_the_lowest_empty_state_percent": {"Sr 4d": 24, "N 2p": 3, "Zr 4d": 1, "the rest": 73}}, "structure": {"cell": {"a": 6.48, "b": 6.47, "c": 9.686, "alpha": 79.84, "beta": 71.52, "gamma": 67.68}, "sites": [["Sr", "2i", 0.0199, 0.2693, 0.4283], ["Sr", "2i", 0.0934, 0.7552, 0.1794], ["Sr", "2i", 0.2624, 0.2518, 0.0181], ["Sr", "2i", 0.4546, 0.2338, 0.6059], ["Zr", "2i", 0.3481, 0.7156, 0.7595], ["N", "2i", 0.1391, 0.516, 0.804], ["N", "2i", 0.2037, 0.9718, 0.6159], ["N", "2i", 0.3235, 0.4826, 0.3692], ["N", "2i", 0.3399, 0.8691, 0.9347]], "relaxed_in": "r²SCAN", "starting_structure": "a calculated one from the Materials Project"}, "ground_state": {"method": "r²SCAN", "program": "our DFT code", "energy_above_hull_meV_per_atom": 0, "magnetic_order": "none"}, "notes_on_the_results": {"notes": ["The rest of the states lies in shells that aren't named, such as most elements' outer s, or in no orbital, as between the atoms. At the conduction-band bottom it is so large that the named shells are a poor description. Most metals' empty p shells aren't projected on, so their neighbours' counts and shares take in part of that weight."]}, "run_times": {"this_property": ["Our DFT code, r²SCAN single point with density of states, 2 runs (18 atoms, 75 k-points, 600-point k-mesh for the density of states): 65 to 84 s each on 16 vCPUs (AMD EPYC).", "Of these, the runs added for the analysis of the shells (methods run: r²SCAN) used 22 vCPU-minutes.", "Of these, the runs added for the analysis of the band edges (methods run: r²SCAN) used 17 vCPU-minutes.", "A calculation may also rest on runs that weren't added for it."]}}